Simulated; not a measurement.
{"formula": "ZnGa2GeN4", "space_group": "I-42m", "property": "point defect", "of": {"defect": "Tm on Zn's site"}, "method": {"name": "r²SCAN supercell at one k-point, searched from several starting structures in PBEsol, corrected for its size, and set against HSE06's band edges, with the 4f electrons of Tm held in the core, as many as Tm³⁺ has", "program": "VASP 6.6.1, with our DFT code for the band edges and the permittivity, and pydefect 0.10.1 for the correction", "known_error": "This sort of defect wasn't checked systematically, but donors' levels deeper than 0.1 eV were 0.4 eV from measured ones on average, and anion vacancies' 0.6 eV; any level at which the 4f shell of Tm gains or loses an electron is missing, and so is any charge that needs one; formation energies were 0.5 eV off for Schottky and Frenkel pairs, nearly all in halides, and a like calculation of neutral oxygen vacancies was 0.8 eV off."}, "notes": ["Charges from +1 to −1 were calculated, in a supercell of 80 atoms whose images lie 10.0 Å apart. There, at one mean-value k-point, away from Γ, VASP relaxed nine defect structures with PBEsol, and then, with r²SCAN, the best at each charge that the defect held. A relaxation stops, often at its first step in the second functional, once it is predicted to gain under 4 meV more in the first or 8 meV in the second, and that gain is counted. One that runs out of steps may have up to 50 meV left. The size correction (after Kumagai and Oba) uses a static permittivity of 9.9 to 10.1 by axis.", "The remaining notes are on the crystal's structure and ground state.", "The gap in r²SCAN is typically 20 to 30% too narrow, by our tests."], "caution": "Some of these results are doubtful; see the notes after them.", "structure": {"cell": {"a": 4.524, "c": 8.867}, "sites": [["Zn", "2a", 0, 0, 0], ["Ga", "4d", 0, 0.5, 0.25], ["Ge", "2b", 0, 0, 0.5], ["N", "8i", 0.234, 0.234, 0.3748]], "relaxed_in": "r²SCAN", "starting_structure": "a calculated one from the Alexandria database"}, "values": {"host_band_gap_eV": 2.99, "stable_charges": [1, 0], "transition_levels": [{"charges": "+1/0", "above_valence_band_eV": 2.96, "below_conduction_band_eV": 0.03, "kind": "shallow donor"}], "formation_energy_with_fermi_level_at_valence_band_top_eV": {"+1": -0.26, "0": 2.7}, "formation_energy_with_fermi_level_in_mid_gap_eV": 1.23, "growth_for_these_energies": {"chemical_potentials_from_elements_at_0_K_eV": {"Tm": -3.6, "Zn": 0.0}, "in_equilibrium_with": ["the phases into which the crystal would decompose, in its place", "elemental Ge", "elemental Zn", "solid ZnGeN₂ from the Materials Project", "solid TmN from the Materials Project"]}}, "ground_state": {"method": "r²SCAN", "program": "our DFT code", "energy_above_hull_meV_per_atom": 6, "magnetic_order": "none"}, "notes_on_the_results": {"notes": ["Aligned by the mean electrostatic potential, HSE06's valence-band top lies 0.61 eV below r²SCAN's, and its conduction-band bottom 0.28 eV above r²SCAN's, whose gap is 2.11 eV with the supercell's settings. Unless it is said below, a deep level stays put while those edges move, so its depth changes by that edge's shift.", "The level (+1/0) is shallow: no deeper state of its electron was found by a search that began in PBEsol, and a hydrogen-like model with a calculated band mass of 0.19 free-electron masses binds it by roughly 0.026 eV.", "At a charge of +1, it has 4 N at 2.16 Å, where Zn had 4 N at 2.03 Å.", "By these energies the crystal can't form from N₂ at 1000 K and 1 bar (−1.03 eV for N), so, of the growths that its competing phases allow, the one that needs the least of that gas is taken, whether or not it is the best. These energies put the crystal 6 meV per atom above its competing phases of other formulas, which is within the functional's error, so it is taken as level with them, which narrows the chemical potentials' range or fixes them.", "The 4f electrons of Tm are held in the core, so any band edge, level or trapping that they would bring is left out. At a charge of −1 the extra electrons spread widely from each of the search's usual starting structures that settled in PBEsol, whose conduction band lies too low. So three distorted starting structures were relaxed again at a k-point where that band lies 1.04 eV higher. None gave a settled structure with those electrons localised in the gap. A DX centre isn't ruled out.", "With the Fermi level less than 0.26 eV above the valence-band top its energy is below zero, so it would form until it had pushed the Fermi level back.", "Only the nearest neighbours are listed, so longer bonds may be left out. HSE06 often makes so wide a gap too narrow, by a few tenths of an eV or, in the widest, by over 2 eV, so levels may lie further from one edge or both than is given, and one just inside the true gap may be missed. The edges' error also passes into the formation energies of charged states, and of those with a shallow or localised carrier."]}, "run_times": {"this_property": ["Our DFT code, r²SCAN single point (8 atoms, 5×5×5 k-mesh): 7 s on 4 vCPUs (AMD EPYC).", "Our DFT code, HSE06 single point (8 atoms, 5×5×5 k-mesh): 13 s on 16 vCPUs (AMD EPYC).", "Our DFT code, r²SCAN single point with band energies (8 atoms, 245 k-points, bands at 4 k-points): 8 s on 4 vCPUs (AMD EPYC).", "Our DFT code, r²SCAN DFPT Γ-point phonons, permittivity and Born charges with their ground state (8 atoms, 147 k-points, further k-points of its own for the field's response): 83 s on 4 vCPUs (Intel Xeon Platinum 8488C).", "pydefect, finite-size charge corrections, 8 runs: 2 to 3 s each on 4 vCPUs (Intel Xeon), summing to 17 s.", "Its runs, timed or not, include those on the perfect crystal, and any on an element, but not those behind its hull of competing phases."]}}